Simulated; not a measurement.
{"formula": "V5Si3", "space_group": "I4/mcm", "property": "electron–phonon coupling and superconductivity", "method": {"name": "An attempt at harmonic phonons and their coupling to the electrons by linear response in r²SCAN, without spin–orbit coupling, and then at the isotropic Eliashberg equations, with an assumed μ* of 0.13, the conventional value (arXiv:cond-mat/9604124), which we take at the phonons' root mean square energy", "program": "dft"}, "notes": ["The DFT code relaxed the crystal again in r²SCAN, where its volume is the same. Linear response gave its harmonic phonons and their coupling to the electrons, on a mesh that stands for a supercell 14 Å wide. The electrons' smearing of 0.4 eV, with which the phonons were calculated, can hide a weak charge-density wave. For the sums over the Fermi surface, the phonons and their coupling were interpolated onto a much denser mesh."], "caution": "Some of these results are doubtful; see the notes after them.", "values": {"electron_phonon_coupling_lambda": null, "superconducting_temperature_K": null}, "structure": {"cell": {"a": 9.351, "c": 4.697}, "sites": [["V", "4b", 0, 0.5, 0.25], ["V", "16k", 0.0745, 0.2246, 0], ["Si", "4a", 0, 0, 0.25], ["Si", "8h", 0.1659, 0.6659, 0]], "relaxed_in": "r²SCAN", "starting_structure": "a measured one from the Crystallography Open Database"}, "ground_state": {"method": "r²SCAN", "program": "dft", "energy_above_hull_meV_per_atom": 0, "magnetic_order": "none"}, "notes_on_the_results": {"notes": ["Those differ slightly, which adds to the error of any difference between the runs, and can by itself fail a check.", "No value is given. Its Fermi surface has features that are too fine for the mesh. There were 2 runs, in which the phonons' mesh, the k-points and the Fermi surface's mesh stood for supercells of the following widths. At 14, 28 and 85 Å, the Fermi surface wasn't well resolved, and λ was 0.30. At 14, 28 and 113 Å, the same happened. No larger mesh was tried, by our limits on a calculation's memory and time.", "The run's numbers follow all the same. They may be far off.", "Coupling: λ = 0.30, with 0.43 states per eV per atom at r²SCAN's Fermi level. The density of states is averaged over much less than 0.1 eV, and a mean over that range differs from it. The phonons that couple have a logarithmic mean of 25.3 meV and a root mean square of 28.5 meV, so λ⟨ω²⟩ = 240 meV². That product goes inversely as the mass of the atoms that move, so it weighs light atoms most, and compares the strength of scattering only between crystals of like masses. The highest phonon is 69.1 meV.", "Phonons under 25.4 meV give half of λ. By wavevector, the 40% of the zone that couples most strongly gives half. The three lowest of the 48 branches give 13%. By the atoms that move, V gives 0.22 and Si gives 0.07.", "Transition: the isotropic Eliashberg equations give none down to 0.1 K with an assumed repulsion of μ* = 0.13, and 0.11 K with 0.10.", "The coupling makes the electrons 1 + λ = 1.30 times as heavy, and with that their heat capacity over the temperature is γ = 10.46 mJ/(mol K²) per formula unit. The bands alone give a plasma energy of E = 1.9 eV and a Fermi speed of v = 0.20 × 10⁶ m/s, in the mean over directions. With no isotropic transition, no gap, penetration depth or coherence length is given.", "With an eighth of the points on the mesh for the Fermi surface, λ comes out 1% lower. The density of states on the mesh for the Fermi surface is 12% below the converged one, so λ is probably about as much too low. The figure that is given for the states at the Fermi level is the converged one, and not the mesh's. These numbers are from the run at 14, 28 and 113 Å. The phonons were calculated directly at none of the wavevectors that would double the primitive cell, so an instability there could be missed."], "on_the_method": {"known_error": "In our tests on 39 superconductors it gave 0.3 to 5.5 times the measured transition temperature, and typically 1.3 times, on 20 its λ was typically 1.5 times the value inferred from experiment, and a few metals that hardly superconduct, or don't, got transitions of up to 12 K. Those runs had passed the checks that this one failed."}}, "run_times": {"this_property": ["r²SCAN single point (16 atoms, 45 k-points): 7 s on 4 vCPUs (AMD EPYC).", "r²SCAN single point (16 atoms, 648 k-points): 16 s on 16 vCPUs (AMD EPYC).", "r²SCAN relaxation (16 atoms, 180 k-points, 3 steps): 7 s on 16 vCPUs (AMD EPYC).", "r²SCAN DFPT electron–phonon coupling with its ground state, Boltzmann resistivity and Eliashberg equations (16 atoms, 6×6×6 k-mesh, 3×3×3 q-mesh, 18×18×18 fine k- and q-mesh): 15 h on 60 vCPUs (AMD EPYC).", "r²SCAN DFPT electron–phonon coupling with its ground state, Boltzmann resistivity and Eliashberg equations (16 atoms, 6×6×6 k-mesh, 3×3×3 q-mesh, 24×24×24 fine k- and q-mesh): 44 min on 60 vCPUs (Intel Xeon).", "Together these used 954 vCPU-hours."]}}